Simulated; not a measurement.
{"formula": "BaMg2As2", "space_group": "P-3m1", "property": "point defect", "of": {"defect": "Al on Mg's site"}, "method": {"name": "DD-RSH-CAM supercell at one k-point, with the atoms held where r²SCAN+rVV10 left them after a search in PBEsol, and corrected for its size", "program": "VASP 6.6.1, with our DFT code for the band gap and the permittivities, and pydefect 0.10.1 for the correction", "known_error": "Seventeen donors' levels were 0.19 eV from measured ones on average, but the six deeper than 0.1 eV were 0.4 off and the worst 1.7."}, "notes": ["Charges from +1 to −1 were calculated, in a supercell of 50 atoms whose images lie 10.9 Å apart. There, at one mean-value k-point, away from Γ, VASP relaxed ten defect structures with PBEsol, and then, with r²SCAN+rVV10, the best at each charge that the defect held. A relaxation stops, often at its first step in the second functional, once it is predicted to gain under 4 meV more in the first or 8 meV in the second, and that gain is counted. One that runs out of steps may have up to 50 meV left. The size correction (after Kumagai and Oba) uses a static permittivity of 13.5 to 15.6 by axis.", "Only the nearest neighbours are listed, so longer bonds may be left out.", "A shallow level's depth isn't the hybrid's own, since the model takes its mass and permittivity from the study in r²SCAN.", "The remaining notes are on the crystal's structure and ground state.", "The gap in r²SCAN+rVV10 is typically 20 to 30% too narrow, by our tests."], "caution": "Some of these results are doubtful; see the notes after them.", "values": {"host_band_gap_eV": 1.83, "stable_charges": [1, 0], "transition_levels": [{"charges": "+1/0", "above_valence_band_eV": 1.8, "below_conduction_band_eV": 0.03, "kind": "shallow donor"}]}, "structure": {"cell": {"a": 4.47, "c": 7.724}, "sites": [["Ba", "1a", 0, 0, 0], ["Mg", "2d", "1/3", "2/3", 0.3772], ["As", "2d", "1/3", "2/3", 0.7265]], "relaxed_in": "r²SCAN+rVV10", "starting_structure": "a calculated one from the Materials Project"}, "ground_state": {"method": "r²SCAN+rVV10", "program": "our DFT code", "energy_above_hull_meV_per_atom": 0, "magnetic_order": "none"}, "notes_on_the_results": {"notes": ["VASP then ran DD-RSH-CAM on two of the defect's structures and on the perfect cell, with the atoms held. Those are the states that were stable in r²SCAN or might become so, and the hybrid hasn't tested any other charge. The valence-band top is the perfect cell's highest level, moved by r²SCAN's step from its k-point to the true top, and the gap of 1.8 eV is DD-RSH-CAM's by our DFT code. DD-RSH-CAM's share of exact exchange falls from 100% at short range to 13% at long range, which is the inverse of the crystal's electronic permittivity, and is half way between at 0.4 Å.", "As the Fermi level rises through the gap, the defect's charge goes from +1 to 0. (+1/0) is shallow: no deeper state of its electron was found, and a hydrogen-like model with a calculated band mass of 0.38 free-electron masses binds it by roughly 0.026 eV. No negative state was found to be stable in the gap.", "Counting from the valence-band top, the study from r²SCAN+rVV10's energies, in HSE06's gap of 1.7 eV, has (+1/0) shallow, about 0.026 eV from the conduction-band bottom by a hydrogen-like model.", "At a charge of +1, it has 4 As at 2.53 to 2.57 Å and 3 Mg at 3.22 Å, where Mg had 4 As at 2.70 Å and 3 Mg at 3.20 Å.", "In DD-RSH-CAM some of the charge is in a band at a charge of 0, so that state is left out.", "At a charge of −1 the extra electrons spread widely from each of the search's usual starting structures that settled in PBEsol, whose conduction band lies too low. So four distorted starting structures were relaxed again at a k-point where that band lies 0.12 eV higher. None gave a settled structure with those electrons localised in the gap. A DX centre isn't ruled out.", "These further numbers aren't settled. A state at a charge of 0 isn't counted, since some of the charge is in a band. If it is counted, then by DD-RSH-CAM's own states, at +1 and 0, (+1/0) lies 0.02 eV inside the conduction band. The energy of so spread an electron depends on the cell. At its one k-point, the perfect crystal's lowest empty level lies 0.41 eV above the conduction-band bottom, and the electron gains up to 0.21 eV by exchange with itself."]}, "run_times": {"this_property": ["Our DFT code, r²SCAN DFPT permittivity and Born charges with their ground state (5 atoms, 144 k-points, 320-point k-mesh for the density and further k-points of its own for the field's response): 47 s on 4 vCPUs (AMD EPYC).", "Our DFT code, RPA@r²SCAN dielectric matrix at one q-point with its ground state (5 atoms, 4 k-points, 1,200 empty bands, 150 eV screening cutoff): 11 s on 16 vCPUs (AMD EPYC).", "Our DFT code, DD-RSH-CAM single point (5 atoms, 144 k-points): 25 s on 16 vCPUs (AMD EPYC).", "Our DFT code, DD-RSH-CAM's screened stand-in single point with band energies (5 atoms, 144 k-points, bands at 1 k-point): 29 s on 16 vCPUs (AMD EPYC).", "Our DFT code, r²SCAN single point, 2 runs (5 atoms): 5 s (75 k-points) and 10 s (375 k-points) on 4 vCPUs (AMD EPYC).", "Our DFT code, r²SCAN single point with band energies, 4 runs (5 atoms): from 6 s (75 k-points, bands at 12 k-points) to 11 s (75 k-points, bands at 68 k-points) on 4 vCPUs (AMD EPYC), summing to 33 s.", "Our DFT code, HSE06 single point with band energies (5 atoms, 144 k-points, bands at 1 k-point): 24 s on 16 vCPUs (AMD EPYC).", "Our DFT code, r²SCAN DFPT Γ-point phonons, permittivity and Born charges with their ground state (5 atoms, 144 k-points, 320-point k-mesh for the density and further k-points of its own for the field's response): 25 s on 16 vCPUs (AMD EPYC).", "pydefect, finite-size charge corrections, 10 runs: 2 to 3 s each on 4 vCPUs, summing to 22 s.", "Its runs, timed or not, include those on the perfect crystal, and the semilocal search for the defect's structures."]}}